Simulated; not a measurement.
{"formula": "Re2P", "space_group": "Pnma", "property": "relaxed structure and ground state", "method": {"name": "r²SCAN+rVV10", "program": "dft", "spin_orbit_shift_from": {"band gap": "r²SCAN+rVV10+SOC", "formation energy": "r²SCAN+rVV10+SOC"}, "in_general": "The crystal is relaxed with density functional theory in a plane-wave PAW code, using r²SCAN+rVV10, with spin. That is r²SCAN, a meta-GGA functional, with the nonlocal rVV10 term for dispersion forces. DFT starts from a learned potential's guess (PET-MAD or PET-OMat) where that lies near the starting structure, and from the starting structure too where the guess goes far. A few collinear magnetic orders are tried wherever a moment survives, and the relaxation keeps the starting symmetry unless such an order lowers it. All this is at 0 K, for perfectly ordered crystals, without zero-point energy, spin–orbit coupling or a Hubbard U."}, "values": {"volume_Å3_per_atom": 13.55, "density_g_per_cm3": 16.48, "formation_energy_eV_per_atom": -0.32, "cohesive_energy_eV_per_atom": 6.84, "band_gap_eV": 0.0, "formation_energy_with_spin_orbit_eV_per_atom": -0.283, "band_gap_with_spin_orbit_eV": 0.0, "magnetic_order": "none"}, "structure": {"cell": {"a": 5.521, "b": 2.938, "c": 10.026}, "sites": [["Re", "4c", 0.1461, 0.25, 0.2134], ["Re", "4c", 0.1749, 0.25, 0.9354], ["P", "4c", 0.0985, 0.25, 0.602]], "relaxed_in": "r²SCAN+rVV10", "starting_structure": "a measured one from the Crystallography Open Database", "before_relaxation": {"space_group": "Pnma", "cell": {"a": 5.54, "b": 2.939, "c": 10.04}, "sites": [["Re", "4c", 0.148, 0.25, 0.215], ["Re", "4c", 0.1705, 0.25, 0.9345], ["P", "4c", 0.105, 0.25, 0.61]]}}, "measured": ["Measured at an unlisted temperature: a = 5.540 Å, b = 2.939 Å and c = 10.040 Å (Wyckoff, Crystal Structures, volume 1, 1963; COD 9009204). The relaxed volume is 0.5% smaller. In the measured cell, the relaxed fractional coordinates put every atom within 0.09 Å of its measured place."], "notes_on_the_results": {"notes": ["Relaxed Re₂P: space group Pnma, 12 atoms in the primitive cell, 13.55 Å³ per atom, 16.48 g/cm³", "Neighbours: Re1 has 4 P (2 at 2.32 and 2 at 2.72 Å, the nearest two 78° apart) and 9 Re at 2.74 to 2.94 Å. Re2 has 3 P (1 at 2.37 and 2 at 2.55 Å) and 9 Re at 2.74 to 2.94 Å [1 more P at 3.20 Å]. P has 7 Re at 2.32 to 2.72 Å and 2 P at 2.74 Å.", "Formation energy: −0.320 eV per atom, from hcp Re (space group P6_3/mmc) and black P (space group Cmce; measured enthalpies usually start from red P or else from white P, which lies higher).", "Magnetism: no moments. No lower state came from starting with parallel spins.", "Band gap (r²SCAN+rVV10): none, so it is a metal. The density of states at the Fermi level, averaged over about 0.1 eV, is 0.42 per eV per atom.", "In r²SCAN+rVV10 it is a metal with spin–orbit coupling and without it. The coupling raises the density of states at the Fermi level by 0.02 per eV per atom, to 0.44.", "In r²SCAN+rVV10 the coupling raises the formation energy by 0.037 eV per atom, to −0.283."]}, "run_times": {"this_calculation": ["r²SCAN+rVV10 single point, 2 runs (12 atoms): 11 s (60 k-points, spin-polarised) and 12 s (210 k-points, light settings) on 4 vCPUs (AMD EPYC).", "r²SCAN+rVV10 single point, 3 runs (12 atoms): from 5 s (210 k-points, spin-polarised, light settings) to 7 s (546 k-points) on 16 vCPUs (AMD EPYC), summing to 17 s.", "r²SCAN+rVV10 relaxation (12 atoms, 240 k-points, 7 steps): 8 s on 16 vCPUs (AMD EPYC).", "r²SCAN+rVV10 single point with band energies (12 atoms, 270 k-points, bands at 255 k-points): 9 s on 16 vCPUs (AMD EPYC).", "r²SCAN+rVV10 single point with density of states (12 atoms, 150 k-points, 1,200-point k-mesh for the density of states): 9 s on 16 vCPUs (AMD EPYC).", "r²SCAN+rVV10+SOC single point with density of states (12 atoms, 150 k-points, 1,200-point k-mesh for the density of states): 46 s on 16 vCPUs (AMD EPYC).", "Together these used 25 vCPU-minutes."]}}